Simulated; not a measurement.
{"material": "A free film of polar orthorhombic (Pca2₁) HfO2 with (001) faces, 6 layers of cations thick, in a 1×2 cell, at its crystal's own lattice, with 2 × (OH⁻ added on the polarisation's positive face and H⁺ added on its negative one) in the cell, doped with 1 × (2 Al for Hf and 1 O vacancy) in the cell", "series": ["A free film of HfO2, 6 layers of cations thick, with 4 in each, at its crystal's own lattice, doped with 1 × (2 Al for Hf and 1 O vacancy) in the cell. What changes is the phase and its face.", "A free film of polar orthorhombic (Pca2₁) HfO2 with (001) faces, 6 layers of cations thick, in a 1×2 cell, at its crystal's own lattice, with 2 × (OH⁻ added on the polarisation's positive face and H⁺ added on its negative one) in the cell, doped with 1 × (a dopant's neutral group) in the cell. What changes is the dopant.", "A free film of a compound in the phase polar orthorhombic (Pca2₁) with (001) faces, 6 layers of cations thick, in a 1×2 cell, at its crystal's own lattice, with 2 × (OH⁻ added on the polarisation's positive face and H⁺ added on its negative one) in the cell, doped with 1 × (2 Al for the host's cation and 1 O vacancy) in the cell. What changes is the compound."], "method": "Plane-wave PAW DFT in VASP 6.6.1, with static nuclei and a 600 eV cutoff, on a neutral periodic film of Hf22Al2O49H4 with 14 Å of vacuum and a dipole correction. It was cut from the crystal's r²SCAN+rVV10 structure (indexed on a cell of 5.225, 5.015 and 5.038 Å at 90.0°, 90.0° and 90.0°), with a face of 5.015 × 10.449 Å at 90.0°. Energies are on a 2×1 k-mesh that is shifted off Γ. Levels are on a 2×1 one with Γ, which can miss a band's edge, and so are HSE06's energies, as differences from r²SCAN+rVV10's. One-shot HSE06 is HSE06's energy and levels on r²SCAN+rVV10's orbitals, without self-consistency. There is no vibrational energy, substrate or electrode. The cell has 24 cation sites, 4 in each layer, so the dopants aren't dilute. At each depth the learned potential PET-MAD, with an electrostatic term of ours, searched their sites and surroundings, from the undoped film's r²SCAN+rVV10 structure. The dopants stay in the named layers of cations, or for an anion beside them, and anything that only balances their charge may lie about a layer further. The middle is only 2 layers under a face's, so it isn't the bulk. It is both central layers, which dopants may share, so the sign of the vacuum's step there can depend on which the search took. The faces' water and hydroxyls start as in the undoped film. Their protons may move, and their O may be replaced or taken, but they weren't otherwise searched again. A vacancy is the undoped film's site that ends empty, so one at an adsorbed water's or hydroxyl's place means that this has filled the vacancy in the lattice. r²SCAN+rVV10 relaxed the lowest few, with every atom free and steps from PET-MAD, and the other functionals' values are single points on the lowest that keeps the phase, or failing that the lowest. For the solution energy the undoped film takes up 2 cations of corundum and gives off 2 cations of monoclinic HfO2. By our own mark, a doped film keeps its phase if the bonds of the half of its cations that lie furthest from the dopants are, as vectors, within 0.16 Å of the undoped film's on average.", "known_errors": ["r²SCAN+rVV10's segregation energies, against 4 estimated from annealed surfaces (Y in ZrO2 and Al2O3, Ca in MgO and Mg in Al2O3): 143% off on average (our mark is 50%), and 3 are too large in size; 4 of 4 have the right sign. This missed our marks. Their trends across dopants, and the solution energies, are unchecked.", "The crystals' ionisation energies in HSE06, one-shot or self-consistent, against 9 from photoemission on oxides and GaN: 7% off on average (our mark is 10%), and 3 are too large in size; the changes between them are 71% off (mark 50%), and 24 of 27 go the right way. This missed our marks.", "A search with twice the effort, from another seed, found a lower form, by over 0.05 eV a cell, in 3 of 35 of the dopants' depths that keep their phase. The largest gain was 1.05 eV a cell, or 70% of their mean solution energy.", "With hydrogen on the faces, the levels depend on which of several nearly tied arrangements is lowest. In 33 of our first 94 watered films with several forms, those within 0.1 eV of each other differed by over 0.5 eV in the vacuum's step, and by up to 1.9 eV, or 30% of an ionisation energy.", "In PBEsol, Quantum ESPRESSO's energies for each area differ from VASP's by 1.1% on average, in 82 of our bare films.", "On average over the 348 of our bare HfO2 films that had both, one-shot HSE06 differs from self-consistent HSE06 by 0.3% in the energy for each area, +0.05 eV (+0.6%) in the ionisation energy and +0.13 eV (+2.5%) in the gap.", "Another code, our DFT code, with its own PAW files, puts the polar, antipolar and tetragonal crystals' r²SCAN+rVV10 energies over the monoclinic's within 2.1 meV per cation of VASP's, and within 3.5%.", "A dopant's own empty level may be further off. One-shot gaps are wider than self-consistent ones by 10% in TiO2, 32% in CeO2, and within 5% of them in our other compounds that had both.", "A doped film often has several nearly tied forms, and which is lowest can change the vacuum's step by 1 eV, or as much as its whole size."], "doubts": ["Some of these results are doubtful; see the notes after them."], "thickness_at_the_crystal's_density_nm": 1.51, "the_polarisation's_positive_face": "bottom", "segregation_energy_eV_per_Al": {"about": "The film's energy with the dopants there, over that with them in its middle.", "in the top layer": {"r²SCAN+rVV10": -1.135, "r²SCAN": -0.986, "PBEsol": -0.956, "LDA": -1.093, "one-shot HSE06": -0.929, "methods_agree_on_the_sign": "yes"}, "in the bottom layer": {"r²SCAN+rVV10": -0.883, "r²SCAN": -0.709, "PBEsol": -0.7, "LDA": -0.848, "one-shot HSE06": -0.591, "methods_agree_on_the_sign": "yes"}}, "about_the_edges": "Against the vacuum beside each face. The film's own edges are its last filled and first empty levels, wherever in the film they lie.", "the_undoped_film's_own_edges_eV": {"r²SCAN+rVV10": {"top": {"ionisation_energy": 5.83, "electron_affinity": 1.64}, "bottom": {"ionisation_energy": 6.91, "electron_affinity": 2.72}, "gap": 4.19}, "one-shot HSE06": {"top": {"ionisation_energy": 6.58, "electron_affinity": 1.32}, "bottom": {"ionisation_energy": 7.66, "electron_affinity": 2.4}, "gap": 5.26}}, "about_the_sites": "Coordinations are Hoppe's effective ones, with their weighted bond lengths, and charges are Bader's. A vacancy's place is the undoped film's O site that is left over when the others are paired with the doped film's anions. Those often move so that two or more sites share the vacancy, and another of them, a few Å away, could then as well have been given.", "with_the_dopants": {"in the top layer": {"search": "PET-MAD relaxed 1352 starts, of which 0 left the phase, and r²SCAN+rVV10 relaxed 5. Of PET-MAD's starts, 20 came from the forms that like dopants or hosts take. The others ended +0.00, +0.00, +0.00 and +0.01 eV from this one.", "r²SCAN+rVV10_change_in_the_bonds_far_from_them_A": 0.01, "that_change_in_each_layer_from_the_top_A": [0.72, 0.2, 0.04, 0.01, 0.0, 0.0], "solution_energy_eV_per_Al": {"r²SCAN+rVV10": 0.009, "r²SCAN": -0.024, "PBEsol": -0.006, "LDA": 0.047, "one-shot HSE06": -0.084, "methods_agree_on_the_sign": "no"}, "change_from_the_undoped_film_in_the_top's_vacuum_over_the_bottom's_eV": {"r²SCAN+rVV10": 0.29, "r²SCAN": 0.3, "PBEsol": 0.27, "LDA": 0.26}, "the_film's_own_edges_eV": {"r²SCAN+rVV10": {"top": {"ionisation_energy": 6.11, "electron_affinity": 1.59}, "bottom": {"ionisation_energy": 6.9, "electron_affinity": 2.38}, "gap": 4.52}, "one-shot HSE06": {"top": {"ionisation_energy": 6.86, "electron_affinity": 1.31}, "bottom": {"ionisation_energy": 7.65, "electron_affinity": 2.09}, "gap": 5.56}}, "r²SCAN+rVV10_sites": [{"what": "Al", "depth_under_the_top_layer_A": 0.37, "coordination": 4.9, "bond_A": 1.866, "bader_charge_e": 2.51}, {"what": "Al", "depth_under_the_top_layer_A": -0.17, "distances_to_those_before_A": [4.5], "coordination": 4.0, "bond_A": 1.771, "bader_charge_e": 2.47}, {"what": "O vacancy", "depth_under_the_top_layer_A": -1.42, "distances_to_those_before_A": [4.71, 2.91]}]}, "in the middle": {"search": "PET-MAD relaxed 1000 starts, of which 300 left the phase, and r²SCAN+rVV10 relaxed 2. Of PET-MAD's starts, 15 came from the forms that like dopants or hosts take. The others ended -0.29 (out of the phase) eV from this one.", "r²SCAN+rVV10_change_in_the_bonds_far_from_them_A": 0.15, "that_change_in_each_layer_from_the_top_A": [0.38, 0.58, 0.6, 0.22, 0.07, 0.05], "solution_energy_eV_per_Al": {"r²SCAN+rVV10": 1.145, "r²SCAN": 0.963, "PBEsol": 0.95, "LDA": 1.14, "one-shot HSE06": 0.844, "methods_agree_on_the_sign": "yes"}, "change_from_the_undoped_film_in_the_top's_vacuum_over_the_bottom's_eV": {"r²SCAN+rVV10": 0.41, "r²SCAN": 0.41, "PBEsol": 0.37, "LDA": 0.36}, "the_film's_own_edges_eV": {"r²SCAN+rVV10": {"top": {"ionisation_energy": 5.77, "electron_affinity": 1.89}, "bottom": {"ionisation_energy": 6.43, "electron_affinity": 2.55}, "gap": 3.88}, "one-shot HSE06": {"top": {"ionisation_energy": 6.52, "electron_affinity": 1.44}, "bottom": {"ionisation_energy": 7.19, "electron_affinity": 2.1}, "gap": 5.09}}, "r²SCAN+rVV10_sites": [{"what": "Al", "depth_under_the_top_layer_A": 5.36, "coordination": 4.0, "bond_A": 1.77, "bader_charge_e": 2.48}, {"what": "Al", "depth_under_the_top_layer_A": 5.09, "distances_to_those_before_A": [3.19], "coordination": 4.8, "bond_A": 1.869, "bader_charge_e": 2.51}, {"what": "O vacancy", "depth_under_the_top_layer_A": 3.41, "distances_to_those_before_A": [3.41, 5.3]}]}, "in the bottom layer": {"search": "PET-MAD relaxed 1485 starts, of which 3 left the phase, and r²SCAN+rVV10 relaxed 5. Of PET-MAD's starts, 17 came from the forms that like dopants or hosts take. The others ended +0.04, +0.14, +0.25 and +0.31 eV from this one.", "r²SCAN+rVV10_change_in_the_bonds_far_from_them_A": 0.01, "that_change_in_each_layer_from_the_top_A": [0.0, 0.01, 0.02, 0.06, 0.16, 0.62], "solution_energy_eV_per_Al": {"r²SCAN+rVV10": 0.262, "r²SCAN": 0.253, "PBEsol": 0.251, "LDA": 0.292, "one-shot HSE06": 0.253, "methods_agree_on_the_sign": "yes"}, "change_from_the_undoped_film_in_the_top's_vacuum_over_the_bottom's_eV": {"r²SCAN+rVV10": 0.96, "r²SCAN": 0.96, "PBEsol": 0.95, "LDA": 0.97}, "the_film's_own_edges_eV": {"r²SCAN+rVV10": {"top": {"ionisation_energy": 5.96, "electron_affinity": 1.64}, "bottom": {"ionisation_energy": 6.08, "electron_affinity": 1.77}, "gap": 4.31}, "one-shot HSE06": {"top": {"ionisation_energy": 6.72, "electron_affinity": 1.32}, "bottom": {"ionisation_energy": 6.84, "electron_affinity": 1.44}, "gap": 5.4}}, "r²SCAN+rVV10_sites": [{"what": "Al", "depth_under_the_top_layer_A": 12.01, "coordination": 4.8, "bond_A": 1.847, "bader_charge_e": 2.5}, {"what": "Al", "depth_under_the_top_layer_A": 11.99, "distances_to_those_before_A": [5.21], "coordination": 4.7, "bond_A": 1.841, "bader_charge_e": 2.5}, {"what": "O vacancy", "depth_under_the_top_layer_A": 13.77, "distances_to_those_before_A": [2.5, 4.89]}]}}, "r²SCAN+rVV10_structure_with_the_dopants_in_the_top_layer": {"cell_A": [[5.015, 0.0, 0.0], [0.0, 10.449, 0.0], [0.0, 0.0, 30.6]], "fractional_positions": {"H": "0.5702 0.5275 0.7712; 0.4562 0.2386 0.7501; 0.6786 0.4560 0.2418; 0.2929 0.1839 0.2288", "O": "0.6588 0.4802 0.7487; 0.8871 0.9281 0.7339; 0.4106 0.1861 0.7254; 0.9412 0.6845 0.6795; 0.3624 0.8977 0.6756; 0.0866 0.4143 0.6738; 0.9266 0.1695 0.6711; 0.5437 0.3605 0.6557; 0.4849 0.6116 0.6529; 0.8662 0.9152 0.6497; 0.4255 0.1266 0.6470; 0.9280 0.5675 0.5951; 0.0827 0.3151 0.5922; 0.0705 0.8082 0.5862; 0.9367 0.0745 0.5845; 0.5367 0.8843 0.5762; 0.5486 0.3832 0.5722; 0.4669 0.6342 0.5709; 0.4634 0.1320 0.5686; 0.0798 0.4384 0.5111; 0.0777 0.9351 0.5077; 0.9318 0.6827 0.5074; 0.9207 0.1859 0.5073; 0.5427 0.3686 0.4900; 0.5486 0.8678 0.4890; 0.4641 0.6188 0.4883; 0.4536 0.1178 0.4878; 0.0775 0.3140 0.4305; 0.0906 0.8087 0.4272; 0.9157 0.5610 0.4272; 0.9176 0.0618 0.4271; 0.5339 0.3822 0.4080; 0.4495 0.1284 0.4068; 0.4563 0.6308 0.4048; 0.5535 0.8798 0.4042; 0.8874 0.2017 0.3527; 0.0837 0.9373 0.3503; 0.9267 0.6885 0.3487; 0.0713 0.4430 0.3485; 0.4216 0.1281 0.3264; 0.5243 0.3701 0.3263; 0.5414 0.8758 0.3187; 0.4607 0.6222 0.3181; 0.8595 0.0576 0.2838; 0.0464 0.3075 0.2707; 0.1078 0.8229 0.2662; 0.9170 0.5723 0.2638; 0.5267 0.3968 0.2434; 0.4168 0.1233 0.2416", "Hf": "0.6654 0.0339 0.6953; 0.7540 0.5100 0.6877; 0.7367 0.7373 0.6152; 0.2810 0.4863 0.6126; 0.2324 0.9789 0.6116; 0.7288 0.2320 0.6100; 0.7314 0.5180 0.5303; 0.2634 0.2645 0.5297; 0.2707 0.7662 0.5288; 0.7274 0.0170 0.5286; 0.2618 0.4849 0.4493; 0.7260 0.2309 0.4473; 0.7403 0.7331 0.4469; 0.2635 0.9817 0.4465; 0.2509 0.2673 0.3687; 0.7121 0.5129 0.3660; 0.2902 0.7703 0.3642; 0.7274 0.0245 0.3627; 0.7954 0.7354 0.2905; 0.2240 0.9958 0.2868; 0.2256 0.4690 0.2857; 0.6911 0.2345 0.2840", "Al": "0.0504 0.8385 0.6937; 0.2463 0.2559 0.6763"}}, "notes_on_the_results": {"doubts": ["The film with the dopants in the middle is only metastable. Another, in which the bonds far from them change by 0.43 Å, lies 0.29 eV a cell lower in r²SCAN+rVV10. No barrier towards the lower film was calculated, so this one may only rest on a shoulder on the way there.", "With the host's own atoms put back, the film with the dopants in the bottom layer relaxes in PET-MAD to 0.79 eV over the undoped film, so its values probably include a lasting rearrangement of the host or its protons.", "With the dopants in the middle, the bonds of a face's layer change by 0.38 Å, though the film passes our mark, so the values that count from it include that rearrangement.", "The undoped film may have such a lower form too, whether or not its own record has found one, so this doesn't show that the dopants cause it."]}, "run_times": ["a crystal's r²SCAN+rVV10 relaxation in VASP, with steps from PET-MAD, 2 runs (10 to 12 atoms): 385 to 430 s each on 8 vCPUs (AMD EPYC).", "a search of the faces with the learned potential PET-MAD, 4 runs (36 to 78 atoms): 380 to 760 s each on 16 vCPUs (AMD EPYC, Intel Xeon).", "a film's r²SCAN+rVV10 relaxation in VASP, with steps from PET-MAD, 16 runs (77 to 78 atoms): 643 to 2,235 s each on 16 vCPUs (AMD EPYC, Intel Xeon).", "a search of the dopants' sites with the learned potential PET-MAD, 16 runs (77 atoms): 315 to 1,938 s each on 32 vCPUs (AMD EPYC, Intel Xeon).", "a search of the dopants' sites with the learned potential PET-MAD, 11 runs (77 atoms): 59 to 215 s each on 8 vCPUs (AMD EPYC, Intel Xeon).", "a film's single points in VASP, in r²SCAN+rVV10, r²SCAN, PBEsol and the LDA, with Bader's charges by critic2, 4 runs (77 to 78 atoms): 1,553 to 2,342 s each on 16 vCPUs (AMD EPYC).", "a film's one-shot HSE06 single point in VASP, after one in r²SCAN+rVV10, 4 runs (77 to 78 atoms): 570 to 728 s each on 32 vCPUs (AMD EPYC).", "a crystal's single points in VASP, in r²SCAN+rVV10, r²SCAN, PBEsol and the LDA, with Bader's charges by critic2, 2 runs (10 to 24 atoms): 283 to 327 s each on 8 vCPUs (AMD EPYC).", "a crystal's one-shot HSE06 single point in VASP, after one in r²SCAN+rVV10, 3 runs (10 to 24 atoms): 135 to 200 s each on 8 vCPUs (AMD EPYC).", "a crystal's r²SCAN+rVV10 relaxation in VASP, with steps from PET-MAD (12 atoms): 473 s on 16 vCPUs (AMD EPYC).", "a crystal's single points in VASP, in r²SCAN+rVV10, r²SCAN, PBEsol and the LDA, with Bader's charges by critic2 (12 atoms): 176 s on 16 vCPUs (AMD EPYC)."]}